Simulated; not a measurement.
{"material": "amorphous SiO₂/largely crystalline HfO₂ with an oxide layer of 75% V and 25% Ti", "family": "dipole layers between amorphous silica and largely crystalline hafnia", "design": {"dopant": "V", "codopant": "Ti", "share": 25}, "added_cations_1e14_per_cm2": {"Ti": 1.81, "V": 5.44}, "method": "Learned potentials made this structure. NEP89 quenched the two films, and PET-MAD relaxed them, and then, with every mass set to 25 u, melted the middle of the stack at 5000 K, held it at 3200 K for 4.5 ps, cooled it to 1400 K in 9 ps and then to 100 K, and relaxed it. r²SCAN at 500 eV (PAW, Γ point, dipole correction) then relaxed it for up to 12 steps, towards 0.12 eV/Å. Atoms tagged 0 stayed where the potentials put them, and those tagged 2 moved as one body. The undoped stacks' and crystalline oxides' values were calculated beforehand in the DFT code, with the same PAW files. A threshold shift is the vacuum step of a blank, which is the same stack with a layer of HfO₂, less this stack's.", "check_against_measurements": "This method missed its check: for six elements, differences between mean shifts were 0.32 V off, where 0.25 was allowed and predicting no change gives 0.44. That supports a large change's direction, and not its size. The other quantities are unchecked. Measured with Ti alone, in other stacks: about +0.25 V for 1 nm of its oxide (Maeng et al., Applied Physics Letters 96, 082905, 2010). No measured shift was compared for V.", "limits": "There is no silicon channel, gate metal or fixed charge, and the layer was put at the interface by hand. The potentials have no explicit long-range electrostatics. PET-MAD's energies favour large dipoles more than r²SCAN's do, so it probably exaggerates differences between layers. The slab's free faces can set its gap. The melt's height is fixed by an assumed volume for each oxide, which the added thickness mostly repeats.", "note": "This is one small glass. Its step scatters from glass to glass by 0.6 to 1.2 V, depending on the layer, so only the mean of many is a prediction. A state's shares are as the DFT code divides it among the atoms, and another division would give other shares.", "zero_of_the_shifts": "The blank only adds HfO₂ to HfO₂, which should shift nothing, yet its vacuum step lies 0.26 ± 0.05 V from that of the stack with no layer, for an unknown cause. So the zero of these shifts is unsure by about that much, and those from the blank were mostly more negative than the measured ones. This layer's mean shift is negative from the blank and positive from the stack with no layer, so the calculation doesn't show which way it moves a threshold.", "threshold_shift_of_all_cells_V": {"mean": -0.222, "standard_error": 0.061, "cells": 125, "mean_from_the_stack_with_no_layer": 0.061}, "r2SCAN": {"vacuum_step_hafnia_less_silica_eV": -1.332, "slab_gap_eV": 2.623, "highest_filled_state_shares": {"O": 0.95, "Si": 0.0, "Hf": 0.05, "V": 0.0, "Ti": 0.0}, "lowest_empty_state_shares": {"O": 0.23, "Si": 0.0, "Hf": 0.04, "V": 0.73, "Ti": 0.0}, "threshold_shift_V": -0.252, "largest_force_left_eV_per_angstrom": 0.103, "dopants": {"Ti": {"effective_coordination_number": 3.87, "oxygen_bond_angstrom": 1.828, "share_of_its_oxygens_on_Si": 0.25, "share_of_its_oxygens_on_Hf": 0.25}, "V": {"effective_coordination_number": 3.88, "oxygen_bond_angstrom": 1.725, "share_of_its_oxygens_on_Si": 0.16, "share_of_its_oxygens_on_Hf": 0.56}}, "Si_O_Si_bridges": 45, "oxygens_on_one_Si": 6, "O_O_bonds": 0}, "structure_from_the_learned_potentials": {"cell_angstrom": [10.5, 10.5, 30.0], "elements": "O O Si O O O O Si O O O Si O O O Si O Si Si O O O O O O O Si O Si Si O O O Si O O Si O Si O Si O O O O Si O O Si O Si O O O O Si O O Si O O Si Si O O Si Si O Si Si O O O Hf O Hf O Hf Hf Hf Hf Hf O O O O O Hf O O O O O O O Hf O Hf O Hf O Hf O O Hf O Hf O Hf O O O Hf O O O O Hf O O O O O Hf O Hf Hf O O O Hf O Hf O O O O Hf O Hf O O O O V O V O Ti O V O O O V O O O V O O O O V O Ti O O O O O", "tags": "011101100111100111110100110110010101000001100110000011000111101100001101111222121222221211121211222122211122121111222122121211211211111122222121111111111111111111111111111", "positions_angstrom": [[8.967, 6.445, 8.429], [0.124, 0.086, 13.591], [1.378, 2.909, 11.843], [5.147, 6.616, 10.046], [9.405, 0.626, 8.315], [8.773, 4.87, 13.182], [9.282, 4.903, 10.578], [9.169, 3.607, 6.56], [5.308, 5.463, 5.601], [4.461, 5.097, 12.201], [6.774, 9.08, 12.777], [9.278, 6.186, 13.97], [3.965, 7.756, 11.96], [7.286, 8.563, 8.192], [1.901, 3.538, 7.842], [1.008, 0.078, 12.224], [8.608, 0.336, 10.896], [2.023, 4.335, 9.203], [9.669, 10.38, 9.759], [2.93, 9.327, 9.9], [4.008, 9.13, 7.681], [3.581, 4.747, 9.408], [6.119, 5.39, 8.034], [0.86, 5.498, 9.102], [4.274, 10.425, 11.737], [6.384, 6.606, 12.39], [3.455, 10.267, 8.677], [7.43, 0.958, 13.301], [3.314, 9.147, 11.472], [6.698, 5.622, 6.482], [3.082, 10.198, 5.52], [0.492, 0.123, 10.662], [2.336, 0.606, 7.853], [7.492, 7.757, 12.192], [7.866, 4.524, 6.135], [7.914, 2.914, 11.632], [9.377, 0.523, 6.688], [7.292, 7.122, 6.126], [1.704, 3.716, 6.239], [3.676, 7.601, 5.386], [1.979, 0.696, 6.258], [1.966, 9.287, 12.339], [8.801, 7.46, 13.095], [3.804, 6.419, 7.566], [4.608, 0.813, 9.2], [3.879, 3.674, 12.615], [6.338, 1.185, 10.853], [8.884, 2.026, 6.236], [8.414, 7.812, 9.103], [9.402, 3.874, 8.145], [4.685, 5.792, 8.757], [0.396, 0.261, 6.11], [1.571, 3.239, 10.286], [2.273, 3.952, 12.669], [2.661, 4.949, 5.676], [9.754, 5.168, 9.05], [0.123, 4.007, 5.878], [10.345, 3.054, 12.235], [7.64, 1.324, 11.728], [1.807, 1.871, 15.214], [7.827, 7.703, 10.609], [7.172, 8.71, 6.558], [9.071, 3.976, 11.888], [4.256, 2.568, 11.476], [8.358, 9.813, 6.19], [4.127, 9.036, 6.065], [3.829, 6.07, 5.983], [2.122, 2.226, 5.682], [4.96, 6.516, 11.66], [4.776, 1.163, 10.82], [5.762, 9.239, 5.892], [9.671, 8.818, 9.312], [7.15, 10.103, 15.787], [7.362, 3.292, 18.989], [7.976, 3.991, 16.9], [3.849, 9.412, 23.079], [0.348, 5.531, 24.559], [2.096, 1.575, 24.183], [3.898, 8.514, 18.875], [7.345, 4.168, 23.089], [5.791, 5.667, 20.448], [2.098, 6.828, 24.187], [9.087, 5.578, 22.608], [7.349, 7.976, 24.614], [9.085, 0.327, 22.596], [0.347, 7.973, 24.61], [4.064, 1.828, 20.772], [0.347, 4.165, 23.085], [7.286, 9.69, 20.949], [3.781, 2.763, 16.894], [7.467, 1.693, 20.344], [5.6, 8.297, 22.799], [6.37, 6.322, 16.779], [2.096, 5.577, 22.604], [5.066, 0.311, 14.582], [5.659, 0.608, 16.894], [7.344, 2.723, 24.612], [7.346, 9.414, 23.08], [9.094, 3.051, 22.796], [9.176, 5.541, 20.422], [9.096, 8.298, 22.796], [0.346, 9.413, 23.081], [7.341, 0.281, 24.554], [9.093, 9.604, 19.038], [7.371, 8.356, 19.333], [0.341, 4.498, 21.091], [9.093, 1.577, 24.182], [5.595, 3.051, 22.798], [2.01, 0.292, 20.4], [5.598, 5.58, 22.606], [5.883, 9.789, 18.694], [7.82, 5.414, 18.806], [0.131, 8.56, 18.068], [5.432, 1.786, 18.614], [3.848, 0.278, 24.552], [2.098, 3.048, 22.793], [0.347, 2.721, 24.605], [9.116, 0.404, 20.543], [5.594, 0.328, 22.594], [3.847, 7.972, 24.61], [7.328, 4.321, 20.951], [2.097, 8.298, 22.795], [7.654, 6.972, 20.751], [5.598, 6.827, 24.192], [3.085, 7.134, 19.984], [3.808, 3.078, 19.233], [5.595, 1.574, 24.182], [0.186, 1.606, 20.19], [3.834, 4.596, 20.852], [0.339, 0.28, 24.552], [5.644, 0.61, 20.402], [5.338, 8.212, 15.041], [1.916, 5.666, 20.437], [1.944, 4.206, 18.957], [8.671, 6.132, 15.457], [0.342, 9.751, 21.045], [7.344, 5.531, 24.57], [9.096, 6.828, 24.192], [3.844, 2.72, 24.612], [3.847, 4.164, 23.086], [2.094, 0.325, 22.6], [0.301, 2.369, 17.431], [3.847, 5.53, 24.561], [3.793, 7.327, 17.155], [6.528, 10.181, 14.181], [9.274, 1.849, 15.246], [0.584, 2.894, 18.904], [9.456, 3.653, 19.229], [1.598, 6.458, 15.453], [7.832, 1.552, 17.698], [2.985, 3.128, 15.479], [6.386, 2.21, 15.713], [5.536, 4.276, 18.997], [8.554, 7.586, 17.781], [7.884, 6.048, 17.041], [0.18, 9.936, 16.544], [0.174, 6.749, 19.733], [3.901, 9.741, 20.67], [3.949, 8.404, 15.841], [1.874, 9.341, 18.883], [1.886, 1.445, 12.256], [2.248, 1.73, 19.012], [5.566, 7.349, 19.36], [7.96, 2.418, 16.236], [0.385, 6.231, 14.142], [0.258, 0.762, 15.318], [2.602, 7.87, 14.846], [2.318, 4.699, 15.673], [4.189, 3.205, 14.153], [4.009, 9.885, 16.906], [0.766, 7.068, 16.884]]}, "structure_after_r2SCAN": {"cell_angstrom": [10.5, 10.5, 30.0], "elements": "O O Si O O O O Si O O O Si O O O Si O Si Si O O O O O O O Si O Si Si O O O Si O O Si O Si O Si O O O O Si O O Si O Si O O O O Si O O Si O O Si Si O O Si Si O Si Si O O O Hf O Hf O Hf Hf Hf Hf Hf O O O O O Hf O O O O O O O Hf O Hf O Hf O Hf O O Hf O Hf O Hf O O O Hf O O O O Hf O O O O O Hf O Hf Hf O O O Hf O Hf O O O O Hf O Hf O O O O V O V O Ti O V O O O V O O O V O O O O V O Ti O O O O O", "tags": "011101100111100111110100110110010101000001100110000011000111101100001101111222121222221211121211222122211122121111222122121211211211111122222121111111111111111111111111111", "positions_angstrom": [[8.967, 6.445, 8.429], [0.152, 0.127, 13.451], [1.447, 2.912, 11.817], [5.177, 6.651, 10.015], [9.405, 0.626, 8.315], [8.965, 4.953, 13.19], [9.307, 4.908, 10.581], [9.169, 3.607, 6.56], [5.308, 5.463, 5.601], [4.529, 5.147, 12.118], [6.899, 9.16, 12.693], [9.542, 6.332, 13.804], [4.07, 7.801, 11.962], [7.286, 8.563, 8.192], [1.901, 3.538, 7.842], [1.077, 0.079, 12.12], [8.704, 0.402, 10.897], [2.028, 4.35, 9.191], [9.701, 10.383, 9.737], [2.979, 9.327, 9.91], [4.008, 9.13, 7.681], [3.583, 4.762, 9.412], [6.119, 5.39, 8.034], [0.86, 5.498, 9.102], [4.358, 10.454, 11.732], [6.463, 6.647, 12.409], [3.455, 10.267, 8.677], [7.545, 0.982, 13.284], [3.398, 9.174, 11.47], [6.698, 5.622, 6.482], [3.082, 10.198, 5.52], [0.574, 0.095, 10.567], [2.336, 0.606, 7.853], [7.564, 7.806, 12.157], [7.866, 4.524, 6.135], [7.959, 2.969, 11.702], [9.377, 0.523, 6.688], [7.292, 7.122, 6.126], [1.704, 3.716, 6.239], [3.676, 7.601, 5.386], [1.979, 0.696, 6.258], [2.038, 9.305, 12.318], [8.97, 7.547, 12.914], [3.804, 6.419, 7.566], [4.608, 0.813, 9.2], [3.979, 3.713, 12.495], [6.416, 1.225, 10.826], [8.884, 2.026, 6.236], [8.414, 7.812, 9.103], [9.402, 3.874, 8.145], [4.685, 5.792, 8.757], [0.396, 0.261, 6.11], [1.592, 3.25, 10.266], [2.373, 3.938, 12.636], [2.661, 4.949, 5.676], [9.754, 5.168, 9.05], [0.123, 4.007, 5.878], [10.422, 3.064, 12.237], [7.712, 1.367, 11.719], [1.999, 2.004, 15.022], [7.787, 7.689, 10.568], [7.172, 8.71, 6.558], [9.153, 4.002, 11.91], [4.326, 2.605, 11.371], [8.358, 9.813, 6.19], [4.127, 9.036, 6.065], [3.829, 6.07, 5.983], [2.122, 2.226, 5.682], [5.058, 6.57, 11.631], [4.851, 1.174, 10.787], [5.762, 9.239, 5.892], [9.669, 8.815, 9.325], [7.253, 10.305, 15.739], [7.67, 3.643, 18.75], [8.214, 4.321, 16.665], [4.172, 9.804, 22.818], [0.67, 5.922, 24.297], [2.419, 1.967, 23.921], [4.191, 8.897, 18.667], [7.667, 4.56, 22.828], [6.133, 6.039, 20.178], [2.42, 7.219, 23.926], [9.41, 5.97, 22.346], [7.672, 8.367, 24.352], [9.408, 0.719, 22.334], [0.67, 8.365, 24.348], [4.413, 2.246, 20.559], [0.669, 4.556, 22.823], [7.586, 10.068, 20.689], [4.05, 2.813, 16.672], [7.776, 2.068, 20.122], [5.922, 8.689, 22.537], [6.64, 6.628, 16.484], [2.418, 5.969, 22.342], [5.191, 0.525, 14.518], [5.787, 0.968, 16.685], [7.667, 3.114, 24.35], [7.669, 9.806, 22.818], [9.416, 3.443, 22.534], [9.48, 5.908, 20.165], [9.419, 8.689, 22.534], [0.668, 9.804, 22.819], [7.664, 0.672, 24.292], [9.408, 9.923, 18.814], [7.649, 8.749, 19.067], [0.665, 4.869, 20.812], [9.415, 1.969, 23.92], [5.918, 3.443, 22.536], [2.272, 0.638, 20.144], [5.921, 5.971, 22.344], [6.128, 10.172, 18.462], [8.05, 5.771, 18.59], [0.413, 8.784, 17.916], [5.754, 2.165, 18.403], [4.171, 0.67, 24.291], [2.421, 3.44, 22.531], [0.67, 3.113, 24.343], [9.406, 0.771, 20.281], [5.917, 0.72, 22.332], [4.17, 8.364, 24.348], [7.658, 4.697, 20.707], [2.42, 8.69, 22.534], [7.974, 7.357, 20.468], [5.921, 7.218, 23.93], [3.34, 7.541, 19.774], [4.131, 3.437, 19.014], [5.917, 1.965, 23.921], [0.452, 1.978, 19.923], [4.144, 4.99, 20.592], [0.661, 0.672, 24.29], [5.957, 0.998, 20.17], [5.604, 8.466, 14.841], [2.264, 6.019, 20.194], [2.281, 4.597, 18.686], [9.044, 6.422, 15.322], [0.633, 10.114, 20.787], [7.666, 5.923, 24.308], [9.418, 7.22, 23.93], [4.166, 3.112, 24.35], [4.17, 4.556, 22.824], [2.416, 0.717, 22.338], [0.63, 2.848, 17.202], [4.169, 5.922, 24.3], [4.114, 7.576, 16.991], [6.602, 10.229, 14.152], [9.526, 2.105, 15.058], [0.906, 3.31, 18.69], [9.744, 4.061, 18.979], [1.833, 6.623, 15.249], [8.192, 1.894, 17.514], [3.17, 3.251, 15.311], [6.658, 2.472, 15.526], [5.839, 4.633, 18.752], [8.808, 7.918, 17.552], [8.141, 6.363, 16.829], [0.418, 10.169, 16.357], [0.464, 7.128, 19.442], [4.191, 10.137, 20.422], [4.199, 8.62, 15.674], [2.153, 9.684, 18.645], [1.965, 1.437, 12.159], [2.534, 2.128, 18.83], [5.849, 7.723, 19.132], [8.236, 2.718, 16.038], [0.658, 6.385, 13.889], [0.436, 0.913, 15.095], [2.883, 8.028, 14.687], [2.553, 4.847, 15.518], [4.377, 3.27, 14.018], [4.198, 10.104, 16.732], [1.045, 7.306, 16.66]]}, "run_times": ["melt and quench of 2 cells with the learned potential PET-MAD, 64 runs (171 atoms): 2,806 to 5,474 s each on 4 vCPUs (AMD EPYC, Intel Xeon).", "r²SCAN relaxation, 127 runs (171 atoms): 115 to 875 s each on 16 vCPUs (AMD EPYC, Intel Xeon).", "HSE06 single point, 4 runs (171 atoms): 516 to 1,240 s each on 16 vCPUs (AMD EPYC, Intel Xeon)."]}